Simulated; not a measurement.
{"subject": "Diffusion of one Si adatom on Ni(111)", "series": ["Adatoms on Ni(111), in which the adatom changes", "Si adatoms on metals' close-packed faces, in which the substrate's metal changes"], "substrate": "The cell has Ni₆₄ and one adatom, in 10.05 × 10.05 Å at 60°, and is 22.0 Å high. It was cut from the fcc crystal (a = 3.554 Å in RPBE), with close-packed rows along x, and its lowest 32 atoms are held. In RPBE the slab's moments of over 0.3 μB are all parallel. The clean slab was relaxed in each semilocal method, also from one random shake, which found nothing lower by over 0.02 eV. No other reconstruction was tried, whatever the real face does.", "method": {"RPBE": "Plane-wave PAW in the DFT code, with a cutoff of 420 eV (the middle of a smooth one), 3 × 3 k-points centred on Γ, Gaussian smearing of 0.15 eV extrapolated to zero, and a dipole correction. Spin is collinear, with a free moment. Each site and saddle is converged to 0.03 eV/Å on DFT's own forces, and each saddle's DFT curvature along its path is negative or nearly zero, unless a doubt says otherwise. Forces had an SCF tolerance of 1e-6 eV an atom, which is looser than the default. Each energy had the default, and the program's search for lower electronic states. In a magnetic slab that search keeps the order of the slab's moments.", "r²SCAN+rVV10": "Converged in the same way at its own lattice constant (-2.5%), with a cutoff of 510 eV. Its points began at RPBE's, and it had no search of its own for other sites or paths.", "search": "The learned potential PET-OMat-S v1.0.0, corrected to this case's 8 RPBE points, proposed the structures. From 6 unlike places it found 2 sites and traced 1 path between sites, and 4 exchanges with one surface atom, of which DFT followed the lowest if it came within about 0.6 eV of the hops. Every energy here is DFT's, but which sites a saddle joins, and the stability of each point in other directions, rest on that corrected potential. An exchange that DFT didn't follow can still end far below the adatom's lowest site.", "left_out": "The energies have no zero-point or thermal part, and no spin–orbit coupling. The cell is neutral, and the surface has no defects but those named."}, "known_errors": ["Against 87 measured barriers on flat faces, mostly of metals, r²SCAN+rVV10's median error is 26% (0.08 eV), more often too high than too low, which misses our mark of 20%. Between cases that share an adatom or a substrate and differ by over 0.1 eV, it has the right order in 169 of 186 pairs, with a mean error of 47% of the mean difference. The measurements have errors too, and those of different laboratories sometimes differ severalfold. On the 67 that all three have, the median errors are 25% in r²SCAN+rVV10, 26% in PBEsol and 19% in RPBE.", "Against 26 measured adsorption energies of metal atoms, nearly all on metals, r²SCAN+rVV10's median error is 26% (0.53 eV; always guessing the measured median gives 15%), and it binds too strongly in 21. That misses our mark of 10%.", "A harder search from other starts, begun on another potential, was made for 24 random cases of this sort. It changed none of 31 barriers by over 0.03 eV, and 2 more had a value in only one of the searches. Rearranged structures are only met by chance, and it met one over 0.1 eV below the usual search's lowest in 1 of those cases. In one its lowest site was 1.6 eV (20%) higher.", "In 15 random cases on flat metals, two more layers with a finer k-mesh and more vacuum changed barriers by a mean of 0.01 eV (2% of their mean size) and at most 0.03 eV, and adsorption energies by a mean of 0.04 eV (1% or less of their mean size) and at most 0.14 eV. In 1 case the larger cell gave no barrier. In one more the two cells' lowest sites were unlike structures, 2.8 eV apart.", "In 11 random cases on flat metals, a wider cell changed barriers by a mean of 0.01 eV (3% of their mean size) and at most 0.07 eV, and adsorption energies by a mean of 0.04 eV (1% of their mean size) and at most 0.11 eV. In one more the two cells' lowest sites were unlike structures, 1.1 eV apart."], "meanings": "An adsorption energy is from the clean slab and the free atom, and is negative where the atom binds. A barrier for hopping is the highest saddle on the lowest route that was found from the adatom's lowest site to a copy of it, less that site's energy. A structure counts as rearranged, and not as a site, if an atom of the slab has left its place, or if the adatom lies over 2 Å below where it would touch the slab from above (by covalent radii).", "energies_eV": {"barrier for hopping, in the easiest direction": {"RPBE": 0.11, "r²SCAN+rVV10": 0.125}, "adsorption energy": {"RPBE": -4.692, "r²SCAN+rVV10": -5.351}}, "rates_per_second": {"about": "At 25, 100, 250 and 400 °C, for crossing one copy of that saddle from the site that its barrier counts from, by transition-state theory with no tunnelling or recrossing. Every method takes RPBE's prefactors, which treat the adatom alone, on a held slab, as a quantum harmonic oscillator. The prefactors haven't been checked against measurements, and an error of 0.1 eV in a barrier changes a rate 49-fold at 25 °C and 5.6-fold at 400 °C.", "hopping, in the easiest direction": {"prefactor": "3.8e12, 3.8e12, 3.8e12, 3.8e12 (from vibrations of 5.2, 5.2 and 9.6 THz at the site, and 7.1 and 9.7 THz across the saddle)", "RPBE": "5.3e10, 1.3e11, 3.3e11, 5.7e11", "r²SCAN+rVV10": "3.0e10, 7.9e10, 2.4e11, 4.4e11"}}, "routes_in_RPBE": {"barrier for hopping, in the easiest direction": "Routes of this height span the whole plane. On the corrected potential one of them has 2 moves, of 1.5 and 1.5 Å, and advances by (-1.3, 2.2) Å."}, "sites_and_saddles_in_RPBE": {"lowest site": {"place": "an hcp hollow (above an atom of the second layer)", "nearest_neighbours_A": "3 Ni at 2.23", "height_over_the_clean_slab's_outermost_atom_A": 1.68, "most_displaced_atom_of_the_slab": "Ni, by 0.06 Å", "adatom's_Bader_charge_e": 0.48, "adatom's_Hirshfeld_moment_muB_along_the_top_layer's": -0.11, "change_in_the_work_function_eV": -0.05, "atoms_around_the_adatom_A": "Si 0.00 0.00 0.00; Ni -1.30 0.75 -1.65; Ni 0.00 -1.50 -1.65; Ni 1.30 0.75 -1.65; Ni -2.52 -1.45 -1.67; Ni 2.52 -1.45 -1.67; Ni 0.00 2.91 -1.67; Ni 0.00 0.00 -3.71"}, "saddle of the hop": {"energy_over_the_lowest_site_eV": 0.11, "place": "a bridge", "nearest_neighbours_A": "2 Ni at 2.18, 1 Ni at 2.58", "height_over_the_clean_slab's_outermost_atom_A": 1.66, "most_displaced_atom_of_the_slab": "Ni, by 0.14 Å", "adatom's_Bader_charge_e": 0.48, "adatom's_Hirshfeld_moment_muB_along_the_top_layer's": -0.1, "change_in_the_work_function_eV": -0.03, "adatom's_rough_share_of_the_motion_along_the_path": 0.94, "atoms_around_the_adatom_A": "Si 0.00 0.00 0.00; Ni 0.69 -1.18 -1.69; Ni -0.68 1.19 -1.69; Ni -1.80 -1.04 -1.54; Ni 1.84 1.07 -1.54; Ni -0.61 -3.29 -1.65; Ni -3.15 1.11 -1.65; Ni 3.18 -1.09 -1.66; Ni 0.64 3.30 -1.66; Ni 0.65 0.37 -3.69; Ni -0.61 -1.80 -3.68; Ni -1.86 0.37 -3.68; Ni 1.92 -3.28 -1.67; Ni -1.88 3.30 -1.67"}, "other site 1": {"energy_over_the_lowest_site_eV": 0.011, "place": "an fcc hollow (above no atom of the second layer)", "nearest_neighbours_A": "3 Ni at 2.23", "height_over_the_clean_slab's_outermost_atom_A": 1.72, "most_displaced_atom_of_the_slab": "Ni, by 0.05 Å", "adatom's_Bader_charge_e": 0.47, "adatom's_Hirshfeld_moment_muB_along_the_top_layer's": -0.11, "change_in_the_work_function_eV": -0.04, "atoms_around_the_adatom_A": "Si 0.00 0.00 0.00; Ni -1.28 -0.74 -1.67; Ni 0.00 1.48 -1.67; Ni 1.28 -0.74 -1.67; Ni 2.52 1.46 -1.70; Ni -2.53 1.46 -1.70; Ni 0.00 -2.92 -1.70; Ni 1.25 0.72 -3.74; Ni -1.25 0.72 -3.74; Ni 0.00 -1.45 -3.74"}}, "clean_surface": {"work_function_eV": {"RPBE": 4.86, "r²SCAN+rVV10": 4.98}, "top_layer's_d_band_centre_from_the_Fermi_level_eV": {"RPBE": {"Ni": -1.41}}, "largest_Hirshfeld_moment_of_an_atom_muB": {"RPBE": 0.71, "r²SCAN+rVV10": 0.84}}, "free_atom": {"moment_muB": {"RPBE": 2.0, "r²SCAN+rVV10": 2.0}}, "run_times": ["r²SCAN+rVV10 relaxation of a bulk metal in the DFT code (1 atoms): 9 s on 8 vCPUs (AMD EPYC).", "r²SCAN+rVV10 relaxation of a clean slab (64 atoms): 390 s on 16 vCPUs (AMD EPYC).", "RPBE relaxation of a bulk metal in the DFT code (1 atoms): 8 s on 8 vCPUs (AMD EPYC).", "RPBE relaxation of a clean slab, 2 runs (64 atoms): 31 to 157 s each on 16 vCPUs (AMD EPYC).", "search for sites and paths on the learned potential PET-OMat-S v1.0.0 (65 atoms): 71 s on 8 vCPUs (Intel Xeon).", "RPBE single points that steer the search in the DFT code, 2 runs (65 atoms): 122 to 148 s each on 16 vCPUs (AMD EPYC, Intel Xeon 6975P-C).", "search for sites and paths on the learned potential PET-OMat-S v1.0.0, corrected to the DFT points so far, 2 runs (65 atoms): 92 to 176 s each on 8 vCPUs (AMD EPYC).", "RPBE points that settle a minimum, and its search for lower states, in the DFT code, 2 runs (65 atoms): 165 to 476 s each on 16 vCPUs (Intel Xeon).", "RPBE points that settle a saddle, and its search for lower states, in the DFT code (65 atoms): 282 s on 16 vCPUs (Intel Xeon).", "RPBE single point of a clean slab, with the search for lower states, in the DFT code (64 atoms): 146 s on 16 vCPUs (AMD EPYC).", "RPBE states of a free atom in the DFT code (1 atoms): 31 s on 8 vCPUs (AMD EPYC).", "RPBE single points for the adatom's vibrations in the DFT code, 2 runs (65 atoms): 289 to 437 s each on 16 vCPUs (AMD EPYC, Intel Xeon).", "r²SCAN+rVV10 single point of a clean slab, with the search for lower states, in the DFT code (64 atoms): 299 s on 16 vCPUs (AMD EPYC).", "r²SCAN+rVV10 states of a free atom in the DFT code (1 atoms): 153 s on 8 vCPUs (AMD EPYC).", "r²SCAN+rVV10 points that settle a minimum, and its search for lower states, in the DFT code, 2 runs (65 atoms): 622 to 1,177 s each on 16 vCPUs (Intel Xeon).", "r²SCAN+rVV10 points that settle a saddle, and its search for lower states, in the DFT code (65 atoms): 645 s on 16 vCPUs (Intel Xeon)."]}